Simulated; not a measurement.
{"formula": "La2TaPt3Si4", "space_group": "P-4m2", "property": "optical response and colour of a metal", "method": {"name": "r²SCAN", "program": "dft", "known_error": "In our tests on 21 metals, its reflectance near 633 nm missed the measured one by 4 percentage points in the median, but by 19 to 28 in copper, TiN and AuAl₂, and in an earlier test by 38 in VN."}, "notes": ["The spectrum is that of independent particles, without local fields or spin–orbit coupling. The free electrons' damping isn't calculated, but taken as 0.1 eV. The transitions between bands are smeared by 0.1 eV, and their lifetimes, which would smooth peaks and dips, are left out.", "A reflectance is a flat surface's at normal incidence, and the colour is that of its mirror reflection in daylight. They and ε are means over polarisations. The film is free-standing and has that mean ε, and the sunlight is AM1.5G. The sphere is far smaller than the wavelength, and a value for a range is a mean over photon energy.", "r²SCAN misplaces the f levels of La, so the transitions from or to them are unreliable.", "The lowest plasmon is taken as the first energy at which ε₁ rises through zero with an ε₂ under 2, or under 5 if that zero is sharp. The strongest peak of energy loss can lie far higher. Over 8 eV ε₁ often grazes zero, so the plasmon can be many eV wide, and another zero could have counted. Its energy hasn't been tested against measurement."], "structure": {"cell": {"a": 4.263, "c": 10.318}, "sites": [["La", "2g", 0, 0.5, 0.263], ["Ta", "1a", 0, 0, 0], ["Pt", "1b", 0.5, 0.5, 0], ["Pt", "2g", 0, 0.5, 0.6153], ["Si", "1c", 0.5, 0.5, 0.5], ["Si", "1d", 0, 0, 0.5], ["Si", "2g", 0, 0.5, 0.8588]], "relaxed_in": "r²SCAN", "starting_structure": "a calculated one from the Alexandria database"}, "values": {"unscreened_plasma_energy_of_free_electrons_eV": 3.18, "least_unscreened_plasma_energy_over_polarisations_eV": 1.38, "polarisation_of_plasmon_and_onset": "across c", "lowest_plasmon_eV": 16.22, "interband_onset_eV": null, "reflectance_percent": {"450 nm": 49, "550 nm": 47, "633 nm": 52, "650 nm": 52}, "permittivity_at_633_nm": {"ε1": 2.5, "ε2": 20}, "interband_ε2": {"0.5 eV": 21, "0.75 eV": 27, "1 eV": 32, "1.25 eV": 20, "1.5 eV": 27, "2 eV": 20, "3 eV": 12, "5 eV": 9.3}, "colour_CIELAB": {"L*": 75, "a*": 2, "b*": 0, "C*": 2}, "sunlight_absorbed_by_an_opaque_piece_percent": 48, "daylight_through_a_10_nm_film_percent": 26, "width_of_hyperbolic_range_eV": 0.12, "absorption_of_a_small_sphere_in_water_um2_per_um3": {"400 to 700 nm": 15, "700 to 1350 nm": 4.8}, "mean_interband_ε2_from_800_to_2500_nm": 25}, "ground_state": {"method": "r²SCAN", "program": "dft", "energy_above_hull_meV_per_atom": 55, "magnetic_order": "none"}, "notes_on_the_results": {"notes": ["The free electrons' plasma energy is 3.18 eV (3.8 across c and 1.4 along c). The plasmon is given for light polarised across c, where the crystal conducts best. That polarisation's ε₁ first rises through zero at 0.67 eV, but with an ε₂ of 32 that is too damped to count as a plasmon. The lowest zero that is sharp, or has little loss, is the plasmon at 16.22 eV.", "Up to 8 eV, the mean ε₂ of the transitions between bands has local peaks of 31 at 0.9 eV, 29 at 1.6 eV and 11 at 4.4 eV. For light polarised across c, the ε₂ of the transitions between bands is already over 1 at 0.3 eV, the lowest energy that is looked at, so no onset is given. A clear window, in which it stays under 1 just above the plasmon, is looked for only where the plasmon lies under 5 eV.", "At 633 nm, depending on the polarisation, it reflects 50% across c and 56% along c, a contrast of 7 points by the unrounded values.", "The absorption of a small sphere of it in water has no strong, clear peak between 0.5 and 5 eV, but rises to 46 μm² per μm³ by 5 eV. The sphere's plasmon needs ε₁ near −3.5 and a small ε₂.", "From 0.3 eV, the lowest energy that is looked at, to 0.42 eV the crystal is hyperbolic: ε₁ is negative for one polarisation and positive for another, and in both larger in size than ε₂. The loss matters least at 0.31 eV, where ε is −99 + 75i across c and 22 + 16i along c. Its upper end is set by the negative ε₁, and just beyond it ε is −39 + 41i across c."]}, "run_times": {"this_property": ["r²SCAN single point with independent-particle optics (10 atoms, 294 k-points, 147-point k-mesh for the optics, 154 bands, k·p interpolation between the k-points): 82 s on 4 vCPUs (AMD EPYC)."]}}